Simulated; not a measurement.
{"formula": "Ni4Ta2O9", "space_group": "P-3c1", "property": "band gap and magnetic moments under pressure", "method": {"name": "r²SCAN+U (U = 2.4 eV on Ni), from cells of slightly less and more volume with the shape and atoms relaxed, at 0 K", "program": "dft", "known_error": "In our tests of r²SCAN on nine mostly stiff crystals without moments, the gap's dE/d ln V was on average 1.0 eV from the measured one and its dE/dP 7 meV per GPa, though a soft crystal's error per GPa can be many times that, and those tests say nothing of a magnet's slopes."}, "notes": ["The slopes leave out spin–orbit coupling, which can change them.", "The remaining notes are on the crystal's structure and ground state.", "In our tests on oxides of divalent Mn or Ni, the gap in r²SCAN with a U was mostly too narrow, by up to 1.8 eV.", "r²SCAN+U can choose the wrong magnetic order, or give one to a crystal that really has none."], "caution": "Some of these results are doubtful; see the notes after them.", "values": {"gap_slope_with_pressure_meV_per_GPa": 1.0, "gap_slope_with_log_volume_eV": -0.19, "least_direct_gap_slope_with_log_volume_eV": null, "log_moment_slope_with_log_volume": 0.11, "hydrostatic_bulk_modulus_GPa": 192}, "structure": {"cell": {"a": 5.105, "c": 14.093}, "sites": [["Ni", "4d", "1/3", "2/3", 0.0121], ["Ni", "4d", "1/3", "2/3", 0.3139], ["Ta", "4c", 0, 0, 0.1433], ["O", "6f", 0.2907, 0, 0.25], ["O", "12g", 0.0228, 0.3458, 0.9161]], "relaxed_in": "r²SCAN+U (U = 2.4 eV on Ni)", "starting_structure": "a calculated one from the Alexandria database"}, "ground_state": {"method": "r²SCAN+U", "program": "dft", "energy_above_hull_meV_per_atom": 17, "band_gap_eV": 3.57, "band_gap_with_spin_orbit_eV": 3.5, "magnetic_order": "antiferromagnetic"}, "notes_on_the_results": {"notes": ["With 2% less and more volume (steps of 0.02 in ln V), and the shape and atoms relaxed, in the same magnetic order, the pressure changes by +4.02 and −3.66 GPa, which is a bulk modulus of 192 GPa. Each 1% of volume changes a by 0.33% and c by 0.34%.", "The r²SCAN+U gap changes by 0 meV when squeezed and by −7 meV when stretched, so dE/d ln V is −0.19 eV and dE/dP is 1.0 meV per GPa. The two sides differ, so that slope is rough.", "The least direct gap changes by −2 meV when squeezed and by −7 meV when stretched. Those make no single slope. The squeezed side alone gives a dE/d ln V of 0.12 eV and the stretched side −0.34, and neither counts as a result.", "The integral of the spin density's size, which is 0.51 μB per atom, changes by −0.23% when squeezed and by +0.21% when stretched, so d ln m/d ln V is 0.11.", "A slope of under 1 eV in the volume is within the method's error, so even its sign is unsure."]}, "run_times": {"this_property": ["r²SCAN+U relaxation in a fixed cell, 5 runs (30 atoms, 144 k-points, spin-polarised): from 42 s (2 steps) to 86 s (5 steps) on 16 vCPUs (AMD EPYC), summing to 5.0 min.", "r²SCAN+U single point with band energies, 3 runs (30 atoms, 144 k-points, bands at 16 k-points, spin-polarised): 31 to 33 s each on 16 vCPUs (AMD EPYC), summing to 96 s.", "Together these used 1.8 vCPU-hours."]}}